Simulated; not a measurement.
{"formula": "C12H16N2O", "space_group": "P-1", "property": "effective masses", "method": {"name": "r²SCAN+rVV10 without spin–orbit coupling or phonons, as the bare bands' conductivity masses, averaged over each edge's carriers at 300 K", "program": "The DFT code and BoltzTraP2 26.3.1"}, "notes": ["A carrier's mass is the harmonic mean over directions.", "The distance to the next band is the least at one k-point, among the states within 0.1 eV of the edge.", "A density-of-states mass gives the effective density of states at 300 K, and can lie under the conductivity mass where a band isn't parabolic.", "Coordinates of k are in the reciprocal axes of the conventional cell.", "The remaining notes are on the crystal's structure and ground state.", "In a crystal of molecules, the gap in r²SCAN+rVV10 was typically 35 to 45% narrower than by G₀W₀ in our tests."], "values": {"electron_mass_mₑ": 10, "electron_masses_by_direction_mₑ": {"at 20° from the normal to the bc plane": 5.8, "at 11° from [110]": 10, "at 10° from the normal to the ab plane": 48}, "electron_density_of_states_mass_mₑ": 7.7, "effective_density_of_conduction_states_at_300_K_per_cm3": 5.4e+20, "conduction_bottom_at": "zone-boundary point k = (0.5, 0.5, 0)", "distance_to_the_next_conduction_band_eV": 0.0, "hole_mass_mₑ": 8.5, "hole_masses_by_direction_mₑ": {"at 18° from [110]": 4.5, "at 32° from the normal to the bc plane": 10, "at 16° from [01−1]": 33}, "hole_density_of_states_mass_mₑ": 7.0, "effective_density_of_valence_states_at_300_K_per_cm3": 4.6e+20, "valence_top_at": "zone-boundary point k = (0.5, 0, 0.5)", "distance_to_the_next_valence_band_eV": 0.09}, "structure": {"cell": {"a": 5.443, "b": 10.053, "c": 10.087, "alpha": 82.5, "beta": 77.35, "gamma": 88.14}, "sites": [["C", "2i", 0.0183, 0.3373, 0.3172], ["C", "2i", -0.0101, 0.2809, 0.809], ["C", "2i", 0.0672, 0.3438, 0.9073], ["C", "2i", 0.1422, 0.8725, 0.3835], ["C", "2i", 0.1366, 0.2887, 0.6752], ["C", "2i", 0.2264, 0.242, 0.3372], ["C", "2i", 0.2754, 0.9552, 0.8883], ["C", "2i", 0.2909, 0.4158, 0.8758], ["C", "2i", 0.3607, 0.3629, 0.6432], ["C", "2i", 0.3903, 0.1965, 0.2264], ["C", "2i", 0.4232, 0.9037, 0.7606], ["C", "2i", 0.4354, 0.425, 0.7427], ["H", "2i", -0.0041, 0.4135, 0.3867], ["H", "2i", -0.0501, 0.3355, 1.01], ["H", "2i", 0.0523, 0.3858, 0.212], ["H", "2i", 0.0857, 0.9598, 0.3198], ["H", "2i", 0.0769, 0.9295, 0.9019], ["H", "2i", 0.1842, 0.7747, 0.1637], ["H", "2i", 0.1607, 0.7164, 0.6609], ["H", "2i", 0.1822, 0.9037, 0.4759], ["H", "2i", 0.3138, 0.8283, 0.3289], ["H", "2i", 0.2849, 0.0647, 0.875], ["H", "2i", 0.3733, 0.1252, 0.4822], ["H", "2i", 0.3408, 0.9148, 0.9801], ["H", "2i", 0.3641, 0.2354, 0.1251], ["H", "2i", 0.3501, 0.465, 0.9529], ["H", "2i", 0.3898, 0.5193, 0.2841], ["H", "2i", 0.4766, 0.3704, 0.5404], ["O", "2i", 0.3763, 0.9523, 0.6479], ["N", "2i", 0.056, 0.2283, 0.5757], ["N", "2i", 0.2455, 0.1996, 0.4662]], "relaxed_in": "r²SCAN+rVV10", "starting_structure": "a measured one from the Crystallography Open Database"}, "ground_state": {"method": "r²SCAN+rVV10", "program": "dft", "energy_above_hull_meV_per_atom": 179, "magnetic_order": "none"}, "notes_on_the_results": {"notes": ["The remaining notes are on the crystal's structure and ground state.", "Its volume ends 7% smaller than in the measured structure from which it began. The calculation leaves out thermal and zero-point expansion."], "on_the_method": {"known_error": "We have no test on crystals of molecules or on bands as narrow as its electrons' and holes', whose masses depend strongly on the functional, and whose real carriers often hop as small polarons."}}, "run_times": {"this_property": ["r²SCAN+rVV10 single point with band energies, 4 runs (62 atoms, 20 k-points): from 17 s (bands at 55 k-points) to 38 s (bands at 320 k-points) on 16 vCPUs, summing to 2.1 min.", "BoltzTraP2, band interpolation and Boltzmann transport (62 atoms, 4 bands, 326 irreducible k-points): 2 s on 4 vCPUs (Intel Xeon).", "Together these used 34 vCPU-minutes."]}}